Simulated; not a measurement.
{"formula": "KAgIBr6", "space_group": "P1", "property": "relaxed structure and formation energy", "method": {"name": "r²SCAN+rVV10", "program": "dft"}, "notes": ["DFT took every step of the relaxation. No distortion of lower symmetry was looked for, except any that an order of spins or orbitals brings, so the crystal may be unstable against one.", "The values with spin–orbit coupling rest on a further run, with no atom moved and the spins started along c. All the others leave it out.", "The hull is built from a list of measured and predicted phases of these elements, in the same method. Most of those were relaxed by a learned potential and then loosely by DFT, which in a few left the potential's cell as it was.", "In our tests the cohesive energies of 22 transition metals missed by 0.4 eV per atom on average, and a compound carries its elements' errors in proportion.", "A label such as Br1 counts that element's sites, in the structure's order.", "The formation energy is relative to bcc K, fcc Ag, solid I₂ and solid Br₂.", "Our list of phases has no other structure of this formula, so none was compared.", "Its gap is called direct or indirect in the zone of the magnetic cell, which is twice as large as the crystal's primitive cell and folds its bands.", "r²SCAN+rVV10 can choose the wrong magnetic order, or give one to a crystal that really has none."], "caution": "Some of these results are doubtful; see the notes after them.", "values": {"formation_energy_eV_per_atom": -0.537, "energy_above_hull_meV_per_atom": 45, "cohesive_energy_eV_per_atom": 2.14, "band_gap_eV": 0.26, "gap_is_direct": false, "least_direct_gap_eV": 0.3, "density_g_per_cm3": 4.31, "volume_Å3_per_atom": 32.27, "magnetic_order": "antiferromagnetic", "kind_of_order_is_decided_in_this_method": true, "net_moment_μB_per_formula_unit": 0.0, "formation_energy_with_spin_orbit_eV_per_atom": -0.536, "band_gap_with_spin_orbit_eV": 0.24, "dimensions_of_bonding": 3, "is_polar": true, "nearest_neighbours_Å": {"Ag–Br": 2.53, "I–Br": 2.69, "K–Br": 3.18}, "neighbours": {"K": "7 Br at 3.18 to 3.47 Å", "Ag": "5 Br at 2.53 to 3.03 Å [AgBr₅ square pyramid; 1 more Br at 3.62 Å]", "I": "4 Br at 2.69 to 2.75 Å [IBr₄ square, angles 83 to 100°]", "Br1 and Br4": "1 I at 2.69 to 2.71 Å and 2 K at 3.30 to 3.47 Å", "Br2 and Br5": "1 Ag at 2.64 to 2.75 Å and 1 I at 2.70 to 2.75 Å (Ag–Br–I 94 to 97°)", "Br3": "1 Ag at 2.53 Å and 2 K at 3.18 and 3.22 Å", "Br6": "2 Ag at 2.57 and 3.03 Å and 1 K at 3.28 Å"}, "lowest_mixture_of_other_formulas": [{"formula": "KIBr4", "space_group": "I4/mcm", "share_of_atoms": 0.444, "formation_energy_eV_per_atom": -0.719, "structure_is_from": "Alexandria"}, {"formula": "Ag3Br4", "space_group": "C2/m", "share_of_atoms": 0.259, "formation_energy_eV_per_atom": -0.397, "structure_is_by_analogy": true}, {"formula": "IBr3", "space_group": "P-1", "share_of_atoms": 0.148, "formation_energy_eV_per_atom": -0.043, "structure_is_by_analogy": true}, {"formula": "KBr3", "space_group": "Pnma", "share_of_atoms": 0.148, "formation_energy_eV_per_atom": -1.036, "structure_is_by_analogy": true}], "energy_above_that_mixture_meV_per_atom": 45}, "structure": {"cell": {"a": 4.287, "b": 6.178, "c": 11.214, "alpha": 81.33, "beta": 86.14, "gamma": 82.12}, "sites": [["K", "1a", 0, 0, 0], ["Ag", "1a", 0.5079, 0.6814, 0.3209], ["I", "1a", 0.3026, 0.4189, 0.6615], ["Br", "1a", 0.0158, 0.5203, 0.8728], ["Br", "1a", 0.1025, 0.796, 0.5081], ["Br", "1a", 0.4427, 0.068, 0.2037], ["Br", "1a", 0.5426, 1.0208, 0.7725], ["Br", "1a", 0.6087, 0.2959, 0.4596], ["Br", "1a", 0.9878, 0.5423, 0.1901]], "relaxed_in": "r²SCAN+rVV10", "before_relaxation": {"source": "a calculated one from the Alexandria database", "space_group": "P1", "cell": {"a": 5.44, "b": 6.158, "c": 11.076, "alpha": 82.17, "beta": 84.12, "gamma": 77.71}, "sites": [["K", "1a", 0, 0, 0], ["Ag", "1a", 0.6081, 0.6285, 0.2991], ["I", "1a", 0.4079, 0.3698, 0.6419], ["Br", "1a", 0.0832, 0.4969, 0.831], ["Br", "1a", 0.2547, 0.7488, 0.4783], ["Br", "1a", 0.4568, 0.0046, 0.1719], ["Br", "1a", 0.587, 0.9828, 0.7752], ["Br", "1a", 0.7536, 0.2557, 0.4473], ["Br", "1a", 0.9779, 0.486, 0.1478]]}}, "notes_on_the_results": {"notes": ["The crystal's relaxation moved far from the starting structure.", "Through its 5 Br, Ag shares an edge with 1 I, and corners with 2 Ag (Ag–Br–Ag 99°). Through its 4 Br, I shares an edge with 1 Ag. That count leaves out K.", "Started from a learned potential's guess instead, DFT relaxes the crystal into another form, which isn't clearly lower.", "Spin–orbit coupling changes the gap by at most a third, and on average narrows the direct gaps by under a third of the least one, so the bands are taken not to be inverted by it.", "In r²SCAN+rVV10, a gap as narrow as this crystal's is often half the real one, or less."], "on_the_method": {"known_error": "On compounds with a large volume per atom in our tests, it missed measured formation enthalpies by 0.06 eV per atom and volumes by 1.7% on average. Its competing phases and elements may have used any of our builds. Put on one zero, their energies agreed within 0.13 meV per atom in nine of ten, but about one magnetic run in fifty ended in another state."}}, "run_times": {"relaxation_and_ground_state": ["The learned potential PET-MAD, first guess at the structure, which DFT may not use (9 atoms): 20 s on 4 vCPUs (AMD EPYC).", "r²SCAN+rVV10 single point, 4 runs (9 atoms): from 20 s (72 k-points, light settings) to 41 s (30 k-points, spin-polarised) on 4 vCPUs (Intel Xeon), summing to 1.9 min.", "r²SCAN+rVV10 single point, 33 runs: from 7 s (9 atoms, 72 k-points, spin-polarised, light settings) to 81 s (18 atoms, 168 k-points, spin-polarised) on 16 vCPUs, summing to 13 min.", "r²SCAN+rVV10 relaxation, 5 runs (9 atoms): from 22 s (60 k-points, 5 steps) to 1.7 min (144 k-points, spin-polarised, 7 steps) on 16 vCPUs, summing to 4.3 min.", "r²SCAN+rVV10 single point with band energies, 4 runs (18 atoms, spin-polarised): from 31 s (24 k-points, bands at 13 k-points) to 3.2 min (168 k-points, bands at 114 k-points) on 16 vCPUs (Intel Xeon), summing to 7.7 min.", "r²SCAN+rVV10+SOC single point with band energies, 2 runs (18 atoms, 24 k-points): 2.5 min (with a search for the band edges over many further k-points) and 3.0 min (bands at 13 k-points) on 16 vCPUs (Intel Xeon).", "Together these used 8.2 vCPU-hours."]}}